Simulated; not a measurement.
{"formula": "CrNi5Zn4", "space_group": "P4/mmm", "property": "electric field gradients and quadrupole couplings", "method": {"name": "r²SCAN", "program": "our DFT code", "known_error": "In our tests on 74 crystals, none a known magnet or with a U, 83 quadrupole couplings lay typically 10% from the measured ones, but small ones can be far off, and in four salts with nearly degenerate d orbitals Fe's Mössbauer splittings were mostly 1.6 to 3 times too large."}, "notes": ["The gradients are for atoms at rest. Vzz is the tensor's principal value of largest size. A coupling is the size of eQVzz/h, for the isotope's tabulated quadrupole moment Q (Stone, IAEA, INDC(NDS)-0833, 2021). A site's number counts its element's sites in the structure's order.", "The gradients are those of the magnetic state, whose order, uneven filling of the orbitals or slight distortion can give a site a gradient or an asymmetry that the structure's symmetry forbids. Where it makes a site's atoms differ, the largest is given. An NQR line leaves out the hyperfine field of that order, which would split it.", "The remaining notes are on the crystal's structure and ground state.", "r²SCAN puts the magnetic metals Cr, Fe and Co too low in energy beside many of their compounds, so one that has been made can seem unstable, most of all where that element is among its competing phases.", "r²SCAN can give a metal moments that are too large, or that the real one lacks, and can choose the wrong order."], "caution": "Some of these results are doubtful; see the notes after them.", "structure": {"cell": {"a": 2.643, "c": 16.618}, "sites": [["Cr", "1a", 0, 0, 0], ["Ni", "1d", 0.5, 0.5, 0.5], ["Ni", "2h", 0.5, 0.5, 0.1039], ["Ni", "2h", 0.5, 0.5, 0.302], ["Zn", "2g", 0, 0, 0.2034], ["Zn", "2g", 0, 0, 0.4011]], "relaxed_in": "r²SCAN", "starting_structure": "a calculated one from the Alexandria database"}, "values": {"sites": {"Cr": {"Vzz_1e21_V_per_m2": -0.78, "asymmetry": 0.0, "isotope": "53Cr", "quadrupole_coupling_size_MHz": 2.82, "highest_NQR_line_MHz": 1.41}, "Ni1": {"Vzz_1e21_V_per_m2": 2.95, "asymmetry": 0.0, "isotope": "61Ni", "quadrupole_coupling_size_MHz": 11.5, "highest_NQR_line_MHz": 5.77}, "Ni2": {"Vzz_1e21_V_per_m2": 0.91, "asymmetry": 0.0, "isotope": "61Ni", "quadrupole_coupling_size_MHz": 3.58, "highest_NQR_line_MHz": 1.79}, "Ni3": {"Vzz_1e21_V_per_m2": 2.53, "asymmetry": 0.0, "isotope": "61Ni", "quadrupole_coupling_size_MHz": 9.9, "highest_NQR_line_MHz": 4.95}, "Zn1": {"Vzz_1e21_V_per_m2": -1.22, "asymmetry": 0.0, "Vzz_axis": "along c", "isotope": "67Zn", "quadrupole_coupling_size_MHz": 3.6, "highest_NQR_line_MHz": 1.08}, "Zn2": {"Vzz_1e21_V_per_m2": -1.81, "asymmetry": 0.0, "Vzz_axis": "along c", "isotope": "67Zn", "quadrupole_coupling_size_MHz": 5.33, "highest_NQR_line_MHz": 1.6}}}, "ground_state": {"method": "r²SCAN", "program": "our DFT code", "energy_above_hull_meV_per_atom": 10, "magnetic_order": "antiferromagnetic"}, "notes_on_the_results": {"notes": ["The gradient at Ni1, Ni2 and Ni3 is less sure than the known error says. In our repeats of gradients over 0.3 × 10²¹ V/m² that passed our other checks, our DFT code's and VASP's sizes differed by over a quarter at 17 of 48 sites of Ni and 12 of 44 of Ir, against 4% of all others.", "At Cr, Ni1, Ni2 and Ni3, a coarser mesh of k-points may change the gradient by up to a quarter, or by 0.04 × 10²¹ V/m² where it is small."]}, "run_times": {"this_property": ["Our DFT code, r²SCAN single point with electric field gradients, 2 runs (20 atoms, spin-polarised): 30 s (507 k-points) and 51 s (864 k-points) on 16 vCPUs (AMD EPYC)."]}}